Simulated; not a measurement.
{"material": "amorphous SiO₂/largely crystalline HfO₂ with an oxide layer of 75% Dy and 25% Sr", "family": "dipole layers between amorphous silica and largely crystalline hafnia", "design": {"dopant": "Dy", "codopant": "Sr", "share": 25}, "added_cations_1e14_per_cm2": {"Dy": 5.44, "Sr": 1.81}, "method": "Learned potentials made this structure. NEP89 quenched the two films, and PET-MAD relaxed them, and then, with every mass set to 25 u, melted the middle of the stack at 5000 K, held it at 3200 K for 4.5 ps, cooled it to 1400 K in 9 ps and then to 100 K, and relaxed it. r²SCAN in our DFT code at 500 eV (PAW, Γ point, dipole correction) then relaxed it for up to 12 steps, towards 0.12 eV/Å. Atoms tagged 0 stayed where the potentials put them, and those tagged 2 moved as one body. The undoped stacks' and crystalline oxides' values were calculated beforehand in our DFT code, with the same PAW files. A threshold shift is the vacuum step of a blank, which is the same stack with a layer of HfO₂, less this stack's. The learned potential is poor for open 4f shells, so it melted Y in place of Dy, and only the DFT relaxation tells the two apart. There Dy is trivalent, with its 4f electrons held in the core, so their levels are left out of the gap.", "check_against_measurements": "This method missed its check: for six elements, differences between mean shifts were 0.32 V off, where 0.25 was allowed and predicting no change gives 0.44. That supports a large change's direction, and not its size. The other quantities are unchecked. Measured with Dy alone, in other stacks: about −0.25 V from a 1 nm cap, of which an unknown share reached the interface (Van Elshocht et al., Journal of Vacuum Science and Technology B 27, 209, 2009). Measured with Sr alone, in other stacks: the most negative of five caps of unknown dose (Kirsch et al., Applied Physics Letters, 2008), whose shifts were 0.25 to 0.6 V in size (Sivasubramani et al., VLSI Symposium 2007).", "limits": "There is no silicon channel, gate metal or fixed charge, and the layer was put at the interface by hand. The potentials have no explicit long-range electrostatics. PET-MAD's energies favour large dipoles more than r²SCAN's do, so it probably exaggerates differences between layers. The slab's free faces can set its gap. The melt's height is fixed by an assumed volume for each oxide, which the added thickness mostly repeats.", "note": "This is one small glass. Its step scatters from glass to glass by 0.6 to 1.2 V, depending on the layer, so only the mean of many is a prediction. A state's shares are as our DFT code divides it among the atoms, and another division would give other shares.", "caution": "Some of these results are doubtful; see the notes after them.", "zero_of_the_shifts": "The blank only adds HfO₂ to HfO₂, which should shift nothing, yet its vacuum step lies 0.26 ± 0.05 V from that of the stack with no layer, for an unknown cause. So the zero of these shifts is unsure by about that much, and those from the blank were mostly more negative than the measured ones.", "threshold_shift_of_all_cells_V": {"mean": -0.654, "standard_error": 0.077, "cells": 128, "mean_from_the_stack_with_no_layer": -0.39}, "r2SCAN": {"vacuum_step_hafnia_less_silica_eV": -0.193, "slab_gap_eV": 4.089, "highest_filled_state_shares": {"O": 0.95, "Si": 0.0, "Hf": 0.03, "Sr": 0.0, "Dy": 0.02}, "lowest_empty_state_shares": {"O": 0.54, "Si": 0.06, "Hf": 0.07, "Sr": 0.13, "Dy": 0.21}, "threshold_shift_V": -0.541, "largest_force_left_eV_per_angstrom": 0.319, "dopants": {"Dy": {"effective_coordination_number": 5.23, "oxygen_bond_angstrom": 2.256, "share_of_its_oxygens_on_Si": 0.21, "share_of_its_oxygens_on_Hf": 0.79}, "Sr": {"effective_coordination_number": 5.19, "oxygen_bond_angstrom": 2.566, "share_of_its_oxygens_on_Si": 0.5, "share_of_its_oxygens_on_Hf": 0.5}}, "Si_O_Si_bridges": 43, "oxygens_on_one_Si": 10, "O_O_bonds": 0}, "structure_from_the_learned_potentials": {"cell_angstrom": [10.5, 10.5, 29.0], "elements": "O O Si O O O O O O O Si O O O Si Si O O Si Si O O Si Si O O Si O Si Si O Si Si Si Si Si O Si Si O Si O Si O O O O O Si O O O O O O Si O O O O O O O Si O O Si O O O O O O Hf Hf Hf O O O Hf O O O O O Hf O O O Hf Hf Hf O O O Hf O O O O O Hf O O O O O O O Hf O O O O Hf O Hf O O Hf Hf O O O Hf O O O O O Hf O Hf Hf Hf Hf O Hf O O O Hf O Hf O O Sr O Dy Dy O Dy O O O O O Dy O O Dy Dy Sr", "tags": "1010001011010010111101101000001110001111111110101111000010000010000101112211222121112211111212222121121221212212111112122111222222211112111222211111111111111111111", "positions_angstrom": [[8.431, 8.406, 9.911], [10.096, 2.97, 5.943], [10.116, 0.484, 10.752], [10.276, 7.886, 8.066], [8.275, 9.634, 7.423], [0.673, 5.413, 7.185], [8.21, 4.382, 10.386], [6.567, 9.819, 5.278], [1.112, 6.309, 9.626], [9.461, 1.881, 10.212], [7.968, 6.648, 6.292], [8.588, 2.594, 15.362], [10.433, 0.871, 7.488], [6.603, 4.826, 8.284], [8.377, 7.559, 14.123], [10.237, 1.318, 5.933], [4.301, 4.438, 12.587], [0.995, 2.7, 13.897], [5.6, 0.859, 13.79], [1.527, 5.049, 10.536], [8.426, 7.992, 5.436], [3.7, 2.282, 11.063], [4.862, 3.152, 11.81], [3.906, 7.888, 7.842], [4.267, 7.061, 11.805], [9.047, 0.356, 5.309], [1.273, 0.52, 8.319], [5.052, 3.951, 6.463], [8.095, 9.594, 5.81], [8.754, 8.41, 8.375], [5.8, 3.719, 10.621], [5.267, 7.574, 10.603], [3.162, 2.671, 9.589], [2.573, 0.771, 5.779], [4.541, 2.48, 6.914], [5.128, 10.182, 5.943], [0.755, 0.748, 11.894], [0.277, 1.414, 13.28], [7.897, 8.852, 11.364], [9.311, 6.223, 14.408], [6.717, 4.826, 9.893], [6.227, 8.775, 11.198], [3.5, 5.841, 12.716], [2.644, 4.211, 9.697], [2.06, 5.578, 11.964], [2.347, 10.496, 7.214], [5.619, 2.195, 12.847], [4.578, 6.407, 7.693], [9.49, 3.473, 9.942], [0.414, 4.334, 15.776], [6.246, 6.319, 10.319], [0.219, 4.107, 10.83], [7.896, 7.128, 7.861], [5.435, 1.147, 6.625], [3.135, 2.264, 6.117], [9.962, 4.317, 6.906], [4.238, 0.134, 14.066], [4.354, 2.448, 8.52], [2.32, 7.533, 7.604], [6.473, 6.124, 5.935], [8.878, 5.3, 6.182], [1.109, 0.936, 5.098], [4.342, 8.206, 9.404], [0.96, 6.769, 8.079], [9.624, 3.639, 8.352], [4.681, 8.892, 6.829], [5.628, 5.337, 7.086], [1.917, 1.78, 9.099], [3.78, 10.468, 5.019], [8.877, 10.17, 11.465], [0.06, 0.405, 14.555], [0.495, 10.228, 9.565], [5.786, 5.784, 21.97], [7.041, 2.282, 23.551], [6.702, 2.852, 16.441], [5.875, 2.302, 19.741], [8.509, 5.786, 22.157], [5.787, 2.282, 21.969], [5.749, 0.533, 23.926], [8.741, 7.624, 18.673], [5.747, 7.538, 23.926], [7.196, 6.416, 18.797], [4.767, 5.876, 17.979], [6.887, 7.323, 14.754], [0.494, 4.034, 23.918], [9.625, 7.534, 22.444], [7.059, 0.618, 20.042], [7.095, 4.046, 19.931], [6.837, 10.361, 13.335], [0.878, 5.8, 19.818], [8.348, 0.617, 14.545], [7.043, 9.28, 23.551], [4.575, 0.638, 20.232], [3.261, 2.285, 22.166], [5.789, 9.279, 21.968], [9.624, 4.034, 22.443], [0.495, 0.533, 23.919], [7.451, 9.164, 18.686], [8.511, 9.283, 22.158], [9.954, 2.298, 18.345], [7.51, 2.223, 18.26], [4.373, 7.537, 22.456], [10.147, 9.272, 18.278], [8.19, 7.532, 23.974], [2.936, 4.034, 23.978], [1.908, 7.668, 19.875], [5.748, 4.036, 23.926], [9.844, 0.404, 20.312], [8.188, 4.034, 23.97], [1.786, 9.283, 23.551], [9.051, 7.497, 16.72], [0.494, 7.534, 23.919], [4.824, 7.54, 20.227], [5.066, 2.268, 17.807], [5.666, 5.601, 19.852], [2.092, 4.369, 19.884], [8.618, 0.493, 18.685], [0.537, 5.778, 21.962], [1.093, 7.786, 15.772], [1.787, 5.782, 23.55], [7.042, 5.784, 23.551], [9.856, 5.712, 18.378], [2.019, 0.335, 19.513], [1.77, 6.074, 17.714], [9.624, 0.535, 22.445], [3.259, 9.286, 22.166], [2.935, 0.534, 23.981], [3.259, 5.786, 22.164], [0.534, 2.282, 21.964], [8.19, 0.532, 23.973], [4.375, 0.535, 22.457], [4.547, 9.33, 18.124], [10.477, 9.348, 16.137], [0.804, 9.385, 19.951], [5.723, 9.499, 19.792], [4.375, 4.036, 22.454], [1.503, 0.041, 16.67], [8.718, 3.933, 18.76], [7.934, 4.488, 16.969], [0.536, 9.279, 21.964], [8.507, 2.283, 22.157], [1.788, 2.283, 23.55], [2.933, 7.534, 23.979], [0.15, 6.182, 16.443], [9.837, 7.576, 20.348], [9.97, 4.118, 20.35], [4.876, 8.394, 13.856], [9.203, 1.872, 13.052], [3.331, 0.724, 17.776], [1.187, 2.461, 19.784], [2.134, 2.531, 17.591], [6.588, 6.075, 16.546], [8.98, 9.016, 14.58], [8.889, 0.295, 16.588], [8.232, 7.745, 12.486], [6.368, 1.284, 15.211], [4.639, 3.933, 20.326], [9.649, 4.017, 14.024], [3.49, 6.363, 14.203], [5.609, 4.304, 15.757], [0.44, 2.062, 16.34], [3.373, 7.494, 18.315], [3.265, 4.39, 16.543]]}, "structure_after_r2SCAN": {"cell_angstrom": [10.5, 10.5, 29.0], "elements": "O O Si O O O O O O O Si O O O Si Si O O Si Si O O Si Si O O Si O Si Si O Si Si Si Si Si O Si Si O Si O Si O O O O O Si O O O O O O Si O O O O O O O Si O O Si O O O O O O Hf Hf Hf O O O Hf O O O O O Hf O O O Hf Hf Hf O O O Hf O O O O O Hf O O O O O O O Hf O O O O Hf O Hf O O Hf Hf O O O Hf O O O O O Hf O Hf Hf Hf Hf O Hf O O O Hf O Hf O O Sr O Dy Dy O Dy O O O O O Dy O O Dy Dy Sr", "tags": "1010001011010010111101101000001110001111111110101111000010000010000101112211222121112211111212222121121221212212111112122111222222211112111222211111111111111111111", "positions_angstrom": [[8.471, 8.444, 9.908], [10.096, 2.97, 5.943], [10.134, 0.632, 10.735], [10.276, 7.886, 8.066], [8.275, 9.634, 7.423], [0.673, 5.413, 7.185], [8.236, 4.525, 10.357], [6.567, 9.819, 5.278], [1.137, 6.364, 9.626], [9.462, 1.999, 10.181], [7.968, 6.648, 6.292], [9.012, 3.15, 15.321], [10.433, 0.871, 7.488], [6.603, 4.826, 8.284], [8.598, 8.107, 14.118], [10.237, 1.318, 5.933], [4.332, 4.64, 12.509], [1.119, 3.218, 13.591], [5.741, 1.249, 14.17], [1.569, 5.13, 10.558], [8.426, 7.992, 5.436], [3.701, 2.371, 11.072], [4.832, 3.272, 11.841], [3.906, 7.888, 7.842], [4.309, 7.276, 11.844], [9.047, 0.356, 5.309], [1.273, 0.52, 8.319], [5.052, 3.951, 6.463], [8.095, 9.594, 5.81], [8.754, 8.41, 8.375], [5.859, 3.739, 10.668], [5.303, 7.681, 10.614], [3.159, 2.71, 9.586], [2.573, 0.771, 5.779], [4.541, 2.48, 6.914], [5.128, 10.182, 5.943], [0.772, 1.005, 11.843], [0.356, 1.892, 13.135], [7.951, 9.005, 11.312], [9.503, 6.777, 14.462], [6.711, 4.88, 9.903], [6.285, 8.892, 11.182], [3.548, 6.04, 12.724], [2.651, 4.258, 9.699], [2.107, 5.746, 11.954], [2.347, 10.496, 7.214], [5.405, 2.346, 13.012], [4.578, 6.407, 7.693], [9.5, 3.586, 9.952], [0.857, 4.967, 15.616], [6.218, 6.374, 10.324], [0.236, 4.22, 10.828], [7.896, 7.128, 7.861], [5.435, 1.147, 6.625], [3.135, 2.264, 6.117], [9.962, 4.317, 6.906], [4.512, 0.548, 14.921], [4.354, 2.448, 8.52], [2.32, 7.533, 7.604], [6.473, 6.124, 5.935], [8.878, 5.3, 6.182], [1.109, 0.936, 5.098], [4.377, 8.254, 9.383], [0.96, 6.769, 8.079], [9.624, 3.639, 8.352], [4.681, 8.892, 6.829], [5.628, 5.337, 7.086], [1.926, 1.808, 9.067], [3.78, 10.468, 5.019], [8.845, 10.361, 11.377], [0.302, 0.992, 14.494], [0.505, 10.283, 9.595], [6.491, 6.532, 21.919], [7.746, 3.03, 23.5], [7.242, 3.543, 16.463], [6.468, 3.009, 19.698], [9.214, 6.534, 22.106], [6.492, 3.03, 21.918], [6.454, 1.281, 23.875], [9.398, 8.324, 18.637], [6.452, 8.286, 23.875], [7.886, 7.075, 18.777], [5.421, 6.606, 17.995], [7.115, 7.975, 14.794], [1.199, 4.782, 23.867], [10.33, 8.282, 22.394], [7.703, 1.342, 20.004], [7.739, 4.742, 19.89], [6.861, 10.71, 13.612], [1.509, 6.487, 19.747], [8.568, 1.103, 14.579], [7.748, 10.028, 23.5], [5.234, 1.371, 20.259], [3.966, 3.033, 22.115], [6.494, 10.027, 21.917], [10.329, 4.782, 22.392], [1.2, 1.281, 23.868], [8.088, 9.826, 18.748], [9.216, 10.031, 22.107], [10.567, 2.975, 18.221], [8.117, 2.925, 18.243], [5.078, 8.285, 22.405], [10.748, 9.967, 18.209], [8.896, 8.28, 23.924], [3.641, 4.782, 23.927], [2.534, 8.348, 19.861], [6.453, 4.784, 23.876], [10.552, 1.159, 20.234], [8.893, 4.782, 23.919], [2.491, 10.031, 23.5], [9.636, 8.18, 16.67], [1.199, 8.282, 23.868], [5.49, 8.276, 20.203], [5.624, 2.956, 17.783], [6.356, 6.322, 19.842], [2.712, 5.051, 19.487], [9.22, 1.179, 18.65], [1.242, 6.526, 21.911], [1.436, 8.446, 15.36], [2.492, 6.53, 23.499], [7.748, 6.532, 23.5], [10.52, 6.401, 18.291], [2.682, 0.954, 19.233], [2.381, 6.983, 17.488], [10.329, 1.283, 22.394], [3.964, 10.034, 22.115], [3.64, 1.282, 23.93], [3.964, 6.534, 22.113], [1.239, 3.03, 21.913], [8.895, 1.28, 23.922], [5.08, 1.283, 22.406], [5.168, 10.057, 18.094], [10.884, 9.963, 15.995], [1.448, 10.095, 19.862], [6.345, 10.243, 19.767], [5.08, 4.784, 22.403], [1.92, 0.661, 16.464], [9.353, 4.631, 18.709], [8.557, 5.141, 16.924], [1.241, 10.027, 21.913], [9.212, 3.031, 22.106], [2.493, 3.031, 23.499], [3.638, 8.282, 23.928], [0.734, 6.849, 16.291], [10.496, 8.292, 20.296], [10.653, 4.829, 20.277], [4.927, 8.74, 13.948], [9.258, 2.236, 12.968], [3.886, 1.289, 17.291], [1.834, 3.077, 19.607], [2.688, 3.104, 17.332], [7.205, 6.749, 16.584], [9.249, 9.567, 14.456], [9.242, 0.845, 16.557], [8.372, 8.024, 12.493], [6.728, 1.986, 15.26], [5.278, 4.682, 20.28], [9.929, 4.621, 14.024], [3.588, 6.564, 14.209], [6.184, 5.021, 15.776], [0.924, 2.688, 16.166], [4.046, 8.226, 18.37], [3.864, 5.068, 16.736]]}, "notes_on_the_results": {"known_limit": "Where our DFT code holds a lanthanide's 4f shell in the core, it uses pslibrary's PAW files with an added f projector. That projector was set by agreement with VASP, so a repeat in VASP isn't wholly independent. "}, "run_times": ["melt and quench of 2 cells with the learned potential PET-MAD, 64 runs (163 atoms): 3,008 to 5,317 s each on 4 vCPUs (AMD EPYC, Intel Xeon).", "r²SCAN relaxation in our DFT code, 128 runs (163 atoms): 132 to 800 s each on 16 vCPUs (AMD EPYC, Intel Xeon).", "HSE06 single point in our DFT code, 4 runs (163 atoms): 485 to 1,202 s each on 16 vCPUs (AMD EPYC, Intel Xeon)."]}